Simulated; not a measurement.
{"formula": "AgSb2O6", "space_group": "C2/m", "property": "a calculation that gave no result", "of": {"calculation": "magnetocrystalline anisotropy", "settings": {"functional": "r2SCAN", "self-consistent": false}}, "method": {"name": "magnetocrystalline anisotropy, for the crystal as relaxed in r²SCAN", "program": "dft"}, "notes": ["The remaining notes are on the crystal's structure and ground state.", "r²SCAN can choose the wrong magnetic order, or give one to a crystal that really has none."], "caution": "The crystal's structure or ground state is in some doubt; see the notes after the results.", "structure": {"cell": {"a": 5.233, "b": 9.238, "c": 4.783, "beta": 95.48}, "sites": [["Ag", "2a", 0, 0, 0], ["Sb", "4h", 0, 0.3312, 0.5], ["O", "4i", 0.3483, 0, 0.2752], ["O", "8j", 0.2029, 0.183, 0.7258]], "relaxed_in": "r²SCAN", "starting_structure": "a calculated one, made by putting other elements into a structure from the Materials Project or the Crystallography Open Database and relaxing it with the learned potential PET-OMat"}, "ground_state": {"method": "r²SCAN", "program": "dft", "energy_above_hull_meV_per_atom": 31, "magnetic_order": "antiferromagnetic", "kind_of_order_is_decided_in_this_method": false}, "notes_on_the_results": {"notes": ["The anisotropy is not settled, since second variation couldn't be solved, and self-consistent runs alone aren't made for an order of so low a symmetry. The finest k-mesh has 75 points, with a smearing of 0.05 eV.", "The remaining notes are on the crystal's structure and ground state.", "The crystal's relaxation began in space group P-31m with 9 atoms in the primitive cell, and didn't keep that symmetry.", "The magnetic order is undecided, since the states that were compared may fill their orbitals differently.", "Against the structure on which the magnetic orders were first compared, the lowest one's relaxation strains the crystal by up to 5.1% and shifts atoms by up to 0.11 Å.", "Without a U, the gap in r²SCAN of a compound with moments on an open d shell can be several times too narrow."]}, "run_times": {"this_calculation": ["r²SCAN single point with force-theorem magnetic anisotropy, stopped by an error (18 atoms, 75 k-points, spin-polarised): 27 s on 16 vCPUs (AMD EPYC).", "r²SCAN single point (18 atoms, 75 k-points, spin-polarised): 13 s on 16 vCPUs (AMD EPYC).", "pymatgen, Ewald sums of magnetic dipoles: 1 s on 4 vCPUs (AMD EPYC).", "Together these used 11 vCPU-minutes."]}}